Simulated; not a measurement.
{"formula": "Cu3VTe4", "space_group": "P-43m", "property": "orbital make-up of the electronic states", "method": {"name": "r²SCAN+rVV10, with Löwdin's projections of the states", "program": "our DFT code", "known_error": "In our tests on 61 crystals, our DFT code and VASP agreed within 0.05 eV on a centre and 1 point on a share nine times in ten, but another choice of orbitals often changes a share by 10 to 60% of itself, and typically moves a centre by 0.1 eV, or by 0.3 for an early metal's d and 0.7 for a metal's p."}, "notes": ["Our DFT code projects the states on free atoms' orbitals, made orthogonal by Löwdin's method, and our own script averages over energy, so counts and shares are approximate.", "A shell's centre is the mean energy of the middle 80% of its filled states, over all its element's atoms, and its marks are the means around their 10% and 90% points. Its count includes its share of the bonds, so a formally empty shell has one too.", "Energies are from the valence-band top, and states are counted down to −12 eV, or −17 for V 3d, Te 5s and Te 5p. A shell may have gaps between its marks, so its centre is a mean and needn't be a level. Weight in a distant band can pull a mark far out, and the centre too.", "The shares of the highest filled and the lowest empty state are means over any states that are degenerate with them. Those within 0.3 eV can differ, since a flatter band nearby can outweigh that state.", "The rest of the states lies in shells that aren't named, such as most elements' outer s, or in no orbital, as between the atoms. Most metals' empty p shells aren't projected on, so their neighbours' counts and shares take in part of that weight.", "These states are calculated without spin–orbit coupling, which would split Te 5p.", "The remaining notes are on the crystal's structure and ground state.", "r²SCAN+rVV10 puts Cu's and Ag's filled d levels too high, so such a compound's gap is typically 0.6 to 1.1 eV too narrow, and can close."], "values": {"filled_shells": {"Cu 3d": {"electrons_per_atom": 9.7, "centre_eV": -2.84, "lower_mark_eV": -3.9, "upper_mark_eV": -1.6}, "V 3d": {"electrons_per_atom": 4.0, "centre_eV": -1.95, "lower_mark_eV": -4.7, "upper_mark_eV": -0.6}, "Te 5s": {"electrons_per_atom": 1.8, "centre_eV": -11.54, "lower_mark_eV": -12.2, "upper_mark_eV": -7.5}, "Te 5p": {"electrons_per_atom": 4.5, "centre_eV": -3.1, "lower_mark_eV": -5.1, "upper_mark_eV": -0.8}}, "shares_within_0.3_eV_of_the_valence_band_top_percent": {"Te 5p": 70, "Cu 3d": 25, "V 3d": 1, "the rest": 4}, "shares_within_0.3_eV_of_the_conduction_band_bottom_percent": {"V 3d": 66, "Te 5p": 22, "Cu 3d": 6, "Te 5s": 1, "the rest": 6}, "shares_of_the_highest_filled_state_percent": {"Te 5p": 72, "Cu 3d": 25, "the rest": 4}, "shares_of_the_lowest_empty_state_percent": {"V 3d": 64, "Te 5p": 20, "Cu 3d": 8, "Te 5s": 2, "the rest": 5}}, "structure": {"cell": {"a": 5.846}, "sites": [["Cu", "3c", 0, 0.5, 0.5], ["V", "1b", 0.5, 0.5, 0.5], ["Te", "4e", 0.2467, 0.2467, 0.2467]], "relaxed_in": "r²SCAN+rVV10", "starting_structure": "a calculated one from the Materials Project"}, "ground_state": {"method": "r²SCAN+rVV10", "program": "our DFT code", "energy_above_hull_meV_per_atom": 0, "magnetic_order": "none"}, "run_times": {"this_property": ["Our DFT code, r²SCAN+rVV10 single point with density of states (8 atoms, 5×5×5 k-mesh, 10×10×10 k-mesh for the density of states): 19 s on 16 vCPUs (AMD EPYC)."]}}